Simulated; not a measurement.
{"formula": "Rh2Ge", "space_group": "Fm-3m", "property": "plasma frequency and Fermi velocity", "method": {"name": "r²SCAN", "program": "The DFT code and BoltzTraP2 26.3.1", "known_error": "In our tests on 28 metals, its plasma frequencies missed the measured ones by 13% in the median and were mostly too high, most of all in the magnets Fe and FeSn, at 1.7 and 2.6 times the measured."}, "notes": ["BoltzTraP2 interpolated the bands from 145 irreducible k-points. The sums over the Fermi surface are at 300 K, without spin–orbit coupling. The plasma frequency is Drude's, unscreened. All electrons are taken to have one mean free path λ, which isn't calculated. Correlations that make electrons heavier are left out."], "values": {"plasma_frequency_eV": 7.47, "rms_fermi_velocity_1e5_m_per_s": 7.62, "resistivity_times_mean_free_path_1e-16_ohm_m2": 6.76}, "structure": {"cell": {"a": 5.702}, "sites": [["Rh", "8c", 0.25, 0.25, 0.25], ["Ge", "4a", 0, 0, 0]], "relaxed_in": "r²SCAN", "starting_structure": "a calculated one from the Alexandria database"}, "ground_state": {"method": "r²SCAN", "program": "dft", "energy_above_hull_meV_per_atom": 60, "magnetic_order": "none"}, "notes_on_the_results": {"notes": ["On their own k-mesh, these sums have 0.57 states per eV and atom at the Fermi level.", "The remaining notes are on the crystal's structure and ground state.", "The crystal lies 60 meV per atom above another structure of this formula, a measured one (COD 9009208) in space group Pnma."]}, "run_times": {"this_property": ["r²SCAN single point with band energies, 3 runs (3 atoms, 1,024 k-points): from 7 s (bands at 72 k-points) to 12 s (bands at 320 k-points) on 4 vCPUs (Intel Xeon), summing to 27 s.", "BoltzTraP2, band interpolation and Boltzmann transport, 2 runs (3 atoms, 6 bands): 10 s (72 irreducible k-points) and 10 s (145 irreducible k-points) on 4 vCPUs (AMD EPYC).", "Together these used 3.1 vCPU-minutes."]}}